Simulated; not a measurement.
{"formula": "ThB4O8", "space_group": "C2/c", "property": "lattice thermal conductivity", "of": {"temperature_K": 600}, "method": {"name": "the phonons' Boltzmann equation with three-phonon, four-phonon and isotope scattering, and wave-like tunnelling between branches, on forces from r²SCAN", "program": "The DFT code, phono3py 4.13 and FourPhonon 1.3, with our own scripts for the force constants", "known_error": "In our test of r²SCAN near 300 K on 44 crystals that are bonded in three dimensions, it lay typically 13% above single crystals' measured values and 50% above polycrystals', and one in ten was off by a factor of 2."}, "notes": ["The crystal is taken as perfectly ordered, and any mixing of its elements on one kind of site, as in a solid solution, would usually lower the conductivity, and greatly if their masses differ widely.", "The conductivity is a mean over directions, for the perfect lattice as it is at 0 K, whether or not that survives to this temperature.", "The force constants were fitted to the forces in 70 randomly displaced supercells, with Born charges found by perturbation theory with r²SCAN.", "The strongest bonds set the cubic forces' share, which says little of a loosely held atom.", "The carriers' medians are weighted by the heat that each mode carries, and that of the free path needn't be the product of the other two. These medians follow whichever modes still carry the heat, so more scattering can raise them.", "Branches are counted from the lowest at each wavevector.", "The phonons' mesh has 210 wavevectors, and a listed mode's share of the heat is that of all its equivalent wavevectors together. The modes nearest Γ also stand for the longer waves that the mesh misses, so their shares, and those of the lowest frequencies, depend on the mesh.", "Tunnelling between branches is in the conductivity, and is left out of the shares of the heat and of the medians.", "Wavevectors q are in the reciprocal axes of the conventional cell.", "The vibrations are calculated without spin–orbit coupling, which can shift them with such heavy atoms.", "The remaining notes are on the crystal's structure and ground state.", "The gap in r²SCAN is typically 20 to 30% too narrow, by our tests."], "values": {"conductivity_W_per_m_K": 6.0, "conductivity_by_axis_W_per_m_K": {"a": 5.2, "b": 6.3, "c": 6.8}, "principal_conductivities_W_per_m_K": [4.9, 6.3, 6.8], "isotopically_pure_conductivity_W_per_m_K": 6.1, "conductivity_in_100_nm_grains_W_per_m_K": 4.8, "conductivity_by_axis_within_one_100_nm_grain_W_per_m_K": {"a": 3.7, "b": 5.5, "c": 5.5}, "frequency_below_which_heat_is_carried_in_100_nm_grains_cm-1": {"50%": 184, "90%": 666}, "percent_of_heat_by_the_lowest_three_branches_in_100_nm_grains": 36, "lattice_thermal_diffusivity_mm2_per_s": 1.6, "isochoric_heat_capacity_MJ_per_m3_K": 3.86, "heat_carriers": {"median_free_path_nm": 10, "median_speed_km_per_s": 3.0, "median_lifetime_ps": 4.9, "percent_of_heat_capacity_that_carries_half_the_heat": 1.4}, "frequency_below_which_heat_is_carried_cm-1": {"50%": 99, "90%": 611}, "percent_of_heat_by_frequency_cm-1": {"0 to 100": 50, "100 to 200": 12, "200 to 300": 12, "300 to 400": 7, "400 to 500": 5, "500 to 600": 3, "600 to 700": 4, "700 to 800": 3, "over 800": 4}, "percent_of_heat_by_branch": {"1": 17, "2": 17, "3": 14, "4": 2, "5": 6, "6": 2, "7 to 78": 43}, "modes_that_carry_the_most_heat": [{"branch": 3, "at": "q = (1/3, 0, 0)", "equivalent_wavevectors": 2, "frequency_cm-1": 59, "speed_km_per_s": 7.0, "lifetime_ps": 28, "percent_of_heat": 6.3}, {"branch": 1, "at": "q = (1/3, 0, −1/5)", "equivalent_wavevectors": 2, "frequency_cm-1": 35, "speed_km_per_s": 3.4, "lifetime_ps": 41, "percent_of_heat": 2.9}, {"branch": 1, "at": "q = (0, 1/7, 0)", "equivalent_wavevectors": 2, "frequency_cm-1": 42, "speed_km_per_s": 3.2, "lifetime_ps": 32, "percent_of_heat": 2.7}, {"branch": 2, "at": "q = (1/3, 0, −1/5)", "equivalent_wavevectors": 2, "frequency_cm-1": 37, "speed_km_per_s": 3.2, "lifetime_ps": 43, "percent_of_heat": 2.7}, {"branch": 2, "at": "q = (1/3, 0, 0)", "equivalent_wavevectors": 2, "frequency_cm-1": 35, "speed_km_per_s": 4.9, "lifetime_ps": 20, "percent_of_heat": 2.2}, {"branch": 2, "at": "q = (0, 0, 1/5)", "equivalent_wavevectors": 2, "frequency_cm-1": 52, "speed_km_per_s": 5.0, "lifetime_ps": 14, "percent_of_heat": 2.1}, {"branch": 1, "at": "q = (1/3, 1/7, 0)", "equivalent_wavevectors": 4, "frequency_cm-1": 53, "speed_km_per_s": 3.5, "lifetime_ps": 13, "percent_of_heat": 1.9}, {"branch": 2, "at": "q = (2/3, 0, −1/5)", "equivalent_wavevectors": 2, "frequency_cm-1": 65, "speed_km_per_s": 4.9, "lifetime_ps": 17, "percent_of_heat": 1.9}], "heat_capacity_weighted_anharmonic_linewidth_percent_of_frequency": 1.7, "cubic_forces_at_classical_thermal_displacements_percent_of_harmonic": 14, "four_phonon_percent_of_heat_carrying_phonons_scattering": 6, "tunnelling_percent_of_conductivity": 16}, "structure": {"cell": {"a": 16.124, "b": 4.202, "c": 7.317, "beta": 114.66}, "sites": [["Th", "4e", 0, 0.1904, 0.25], ["B", "8f", 0.1413, 0.3104, 0.9924], ["B", "8f", 0.196, 0.1977, 0.7046], ["O", "8f", 0.0523, 0.237, 0.9873], ["O", "8f", 0.133, 0.1973, 0.798], ["O", "8f", 0.1572, 0.3504, 0.5109], ["O", "8f", 0.2161, 0.1444, 0.1676]], "relaxed_in": "r²SCAN", "starting_structure": "a calculated one from the Materials Project"}, "ground_state": {"method": "r²SCAN", "program": "dft", "energy_above_hull_meV_per_atom": 0, "magnetic_order": "none"}, "notes_on_the_results": {"notes": ["The direction of the lowest principal value lies 2° from the normal to b and c.", "The conductivity would be 6% higher without four-phonon scattering, and 1% lower in the relaxation-time approximation.", "Our own correction for the longest sound waves, which phono3py's mesh samples poorly, gives 11% of the conductivity.", "The grains' walls are taken to scatter every phonon. The conductivity in grains includes 0.98 W/(m K) of tunnelling, which was calculated again with the walls' scattering added to the modes' widths. The values by axis within one grain include tunnelling.", "Tunnelling isn't calculated again for the mean values without four-phonon scattering and with one isotope of each element, but is held at 0.98 W/(m K).", "By the fitted force constants, the lowest optical mode at Γ is 84 cm⁻¹, moving the atoms mostly along b, with 99% of its kinetic energy on Th; and the lowest mode of the waves that double the cell, at q = (1, 0, 1/2), is 68 cm⁻¹, moving the atoms mostly along b, with 90% of its kinetic energy on Th. A mode can be low because its atoms are heavy, so these shares needn't show which atom is held most loosely.", "A separate calculation of its harmonic spectrum, by frozen waves, found no imaginary mode at its own wavevectors."]}, "run_times": {"this_property": ["Drawing of randomly displaced supercells: 3 s on 4 vCPUs (AMD EPYC).", "r²SCAN single point, 74 runs: from 7 s (78 atoms, 2×2×2 k-mesh) to 24 s (130 atoms, 2×2×2 k-mesh) on 16 vCPUs (AMD EPYC), summing to 16 min.", "r²SCAN DFPT permittivity and Born charges with their ground state (26 atoms, 48 k-points, further k-points of its own for the field's response): 15 s on 16 vCPUs (AMD EPYC).", "phono3py and FourPhonon, phonon Boltzmann transport with three-phonon scattering and randomly sampled four-phonon processes, after a fit of force constants to given forces (26 atoms, 210 three-phonon q-points): 9.2 min on 16 vCPUs (AMD EPYC).", "Together these used 6.7 vCPU-hours."]}}